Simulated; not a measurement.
{"formula": "Na3NdAc2Te6", "space_group": "C2/m", "property": "refractive index and optical absorption", "method": {"name": "r²SCAN+rVV10 by independent particles, moved to HSE06's gap, without excitons, local fields, phonons or spin–orbit coupling", "program": "our DFT code", "known_error": "We have no test with 4f electrons held in the core, and in our tests on 54 other crystals with direct gaps over 1.2 eV, it missed the refractive index measured below the gap by 3% on average."}, "notes": ["If p, d or f levels of Te form a band edge, spin–orbit coupling mixes them, which can brighten a weak or forbidden transition, though not one that parity forbids, and can shrink the spread between polarisations. The 4f electrons of Nd are held in the core, so every transition from or to them is missing, and the real crystal can absorb light below these onsets.", "The onsets share the error of HSE06's gap. In our tests on six semiconductors with 4f electrons in the core, HSE06's gap was narrower than the measured one, mostly an edge of absorption, by 0.35 eV on average and by up to 0.6.", "Coordinates of k are in the reciprocal axes of the conventional cell.", "The remaining notes are on the crystal's structure and ground state.", "Nd is calculated as trivalent, with its 4f electrons held in the core, so their moment and levels are left out. Its PAW file is pslibrary's, regenerated with an added f projector that was set by agreement with VASP.", "The gap in r²SCAN+rVV10 is typically 20 to 30% too narrow, by our tests.", "With spin–orbit coupling a gap in r²SCAN+rVV10 is usually too narrow, so it needn't be nearer the real one than the gap without.", "The ground state's values with spin–orbit coupling are our DFT code's without it, plus the changes that VASP finds in r²SCAN, since our DFT code can't add it with our PAW files that hold 4f electrons in the core."], "caution": "Some of these results are doubtful; see the notes after them.", "values": {"refractive_index_at_long_wavelengths": 2.53, "electronic_permittivity": 6.41, "refractive_index_at_589_nm": 2.83, "refractive_index_at_589_nm_by_polarisation": {"at 36° from c": 2.7, "at 47° from a": 2.88, "along b": 2.89}, "birefringence_at_long_wavelengths": 0.117, "birefringence_at_589_nm": 0.184, "abbe_number": null, "onset_of_direct_absorption_at_1_per_μm_eV": 2.76, "onset_above_band_gap_eV": 0.69, "onset_of_direct_absorption_at_10_per_μm_eV": 2.85, "direct_absorption_at_589_nm_per_μm": 0, "efficiency_of_an_ideal_solar_cell_0.5_μm_thick_by_direct_absorption_percent": 7.6}, "structure": {"cell": {"a": 20.079, "b": 4.672, "c": 9.198, "beta": 101.85}, "sites": [["Na", "2a", 0, 0, 0], ["Na", "4i", 0.333, 0, 0.6668], ["Nd", "2c", 0, 0, 0.5], ["Ac", "4i", 0.3349, 0, 0.1705], ["Te", "4i", 0.1627, 0, 0.5746], ["Te", "4i", 0.1655, 0, 0.0859], ["Te", "4i", 0.4977, 0, 0.7384]], "relaxed_in": "r²SCAN+rVV10", "starting_structure": "a calculated one from the Alexandria database"}, "ground_state": {"method": "r²SCAN+rVV10", "program": "our DFT code", "energy_above_hull_meV_per_atom": 5, "magnetic_order_without_4f_moments": "none"}, "notes_on_the_results": {"notes": ["Every transition is moved up by 0.34 eV, which makes the least direct gap 2.20 eV, as in HSE06. The band gap in HSE06 is 2.07 eV, and without phonons nothing is absorbed between the two.", "The transition across r²SCAN+rVV10's least direct gap, at a point near k = (0.42, 0, 0.06), is weak: its Kane energy 2|p|²/m is 0.01 eV, as a mean over polarisations. The first transition at that point whose mean Kane energy is 1 eV or more lies 0.70 eV higher.", "Direct absorption that is under 1 per μm, but can still matter in a thick piece, begins at the least direct gap of 2.20 eV.", "Some polarisation reaches 1 per μm at 2.70 eV, and at 2.79 eV all of them do, a spread of 0.08 eV. The first polarisation lies along b and the last at 36° from a, 90° apart.", "Up to 9 eV, the mean ε₂, smoothed by 0.1 eV, has peaks of 9.1 at 3.3 eV and 11 at 5.5 eV.", "The mean index rises by 0.3557 from 656 to 486 nm, for an Abbe number of 5.1, which doesn't count, since the crystal absorbs at or near those wavelengths.", "Sunlight (AM1.5G) offers 13.1 mA/cm² above the band gap of 2.07 eV, of which a film 500 nm thick on a mirror, with no reflection at its front, absorbs 4.8 by direct transitions. With only the radiative loss of a perfect absorber with that gap, a film's efficiency would be 7.6%.", "Spin–orbit coupling, which is left out, narrows the least direct gap by an estimated 0.21 eV, and may move the onsets by as much. The absorption at 589 nm could then be much stronger.", "The remaining notes are on the crystal's structure and ground state.", "The ground state's band edges weren't searched for again with spin–orbit coupling, so its gap with that may be too wide."]}, "run_times": {"this_property": ["Our DFT code, HSE06 single point with band energies (12 atoms, 25 k-points, bands at 8 k-points): 5.2 min on 32 vCPUs (Intel Xeon).", "Our DFT code, r²SCAN+rVV10 single point with independent-particle optics, 2 runs (12 atoms, 36 k-points): 93 s (1 k-point for the optics, 54 empty bands) and 22 min (101 empty bands, k·p interpolation between the k-points) on 4 vCPUs (Intel Xeon).", "Together these used 4.4 vCPU-hours."]}}